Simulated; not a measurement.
{"series": "Core levels after a step on hydroxylated monoclinic HfO₂(-111), with 2.3 terminal OH and 2.3 bridging OH per nm²: SiMe₃L binds at O–H and loses L as HL", "what_changes": "the ligand L", "about": "These values are gathered from the members' own records, and the series may have further members that aren't given here. A pair of members is compared in the methods that have both. The methods disagree on it if two put it in opposite orders, each by more than any stated margin, and it's otherwise too close to tell if one is within that margin. Signs are counted likewise. A percentage is null where the mean size is within the margin. Agreement between methods doesn't show that they're right.", "quantities": [{"quantity": "Si 2p3/2 binding energy from the clean face's vacuum level, in eV", "methods_and_checks": ["Plane-wave PAW DFT in VASP 6.6.1, as the difference of total energies with and without a core hole, corrected on a surface for the hole's periodic images. Each functional takes the same structure, which r²SCAN+rVV10 in our DFT code relaxed, mostly from a learned potential's proposal. Each element's binding energies are tied to one measured line, so the functionals' agreement on their size shows little, and it's their changes between members that test them. The runs have a frozen core, and on our test molecules r²SCAN's 2p shifts of Al, Si, P and S were on average 6 to 7% larger than all-electron PySCF's, by up to 0.6 eV, and some metals' were off by as large a share or more. A small shift whose initial- and final-state parts nearly cancel can be off by a larger one. A member with unlike atoms of an element gives the sort that its note names. Unless the quantity names an element, that atom can be of another element from one member to the next, as the one that binds comes first. Outside metals each face has its own zero, its vacuum level, so a change of binding energy between faces includes that of their potentials, and spectra wouldn't show it as it stands. Members can differ in their site and coverage, and their own records have the known errors."], "members": [{"member": "Cl", "note": "2p3/2 of Si in C3H9Si, bonded to 3 C, and to O of the surface; its sort is unchecked against measurements", "r²SCAN": 105.39, "HSE06": 105.41, "PBEsol": 105.34}, {"member": "NMe₂", "note": "2p3/2 of Si in C3H9Si, bonded to 3 C, and to O of the surface; its own record has a doubt; its sort is unchecked against measurements", "r²SCAN": 105.95, "HSE06": 106.0, "PBEsol": 105.88}], "agreement": {"margin": 0.1, "all methods": {"on_each_member's_sign": {"agree": 2, "disagree": 0}, "on_each_pair's_order": {"agree": 1, "disagree": 0}}, "HSE06 against r²SCAN": {"on_each_member's_sign": {"agree": 2, "disagree": 0}, "on_each_pair's_order": {"agree": 1, "disagree": 0}, "mean_difference": 0.035, "mean_absolute_difference_as_percent_of_the_mean_size": 0.0, "mean_absolute_difference_in_changes_between_members_as_percent_of_their_mean_size": 5.4}, "PBEsol against r²SCAN": {"on_each_member's_sign": {"agree": 2, "disagree": 0}, "on_each_pair's_order": {"agree": 1, "disagree": 0}, "mean_difference": -0.06, "mean_absolute_difference_as_percent_of_the_mean_size": 0.1, "mean_absolute_difference_in_changes_between_members_as_percent_of_their_mean_size": 3.6}}}, {"quantity": "C 1s binding energy from the clean face's vacuum level, in eV", "methods_and_checks": ["Plane-wave PAW DFT in VASP 6.6.1, as the difference of total energies with and without a core hole, corrected on a surface for the hole's periodic images. Each functional takes the same structure, which r²SCAN+rVV10 in our DFT code relaxed, mostly from a learned potential's proposal. Each element's binding energies are tied to one measured line, so the functionals' agreement on their size shows little, and it's their changes between members that test them. The runs have a frozen core, and on our test molecules r²SCAN's 2p shifts of Al, Si, P and S were on average 6 to 7% larger than all-electron PySCF's, by up to 0.6 eV, and some metals' were off by as large a share or more. A small shift whose initial- and final-state parts nearly cancel can be off by a larger one. A member with unlike atoms of an element gives the sort that its note names. Unless the quantity names an element, that atom can be of another element from one member to the next, as the one that binds comes first. Outside metals each face has its own zero, its vacuum level, so a change of binding energy between faces includes that of their potentials, and spectra wouldn't show it as it stands. Members can differ in their site and coverage, and their own records have the known errors."], "members": [{"member": "Cl", "note": "1s of C in C3H9Si, bonded to 3 H and Si; its sort is unchecked against measurements", "r²SCAN": 289.09, "HSE06": 289.12, "PBEsol": 289.11}, {"member": "NMe₂", "note": "1s of C in C3H9Si, bonded to 3 H and Si; its own record has a doubt; its sort is unchecked against measurements", "r²SCAN": 289.3, "HSE06": 289.34, "PBEsol": 289.29}], "agreement": {"margin": 0.1, "all methods": {"on_each_member's_sign": {"agree": 2, "disagree": 0}, "on_each_pair's_order": {"agree": 1, "disagree": 0}}, "HSE06 against r²SCAN": {"on_each_member's_sign": {"agree": 2, "disagree": 0}, "on_each_pair's_order": {"agree": 1, "disagree": 0}, "mean_difference": 0.035, "mean_absolute_difference_as_percent_of_the_mean_size": 0.0, "mean_absolute_difference_in_changes_between_members_as_percent_of_their_mean_size": 4.8}, "PBEsol against r²SCAN": {"on_each_member's_sign": {"agree": 2, "disagree": 0}, "on_each_pair's_order": {"agree": 1, "disagree": 0}, "mean_difference": 0.005, "mean_absolute_difference_as_percent_of_the_mean_size": 0.0, "mean_absolute_difference_in_changes_between_members_as_percent_of_their_mean_size": 14.3}}}, {"quantity": "shift from the substrate's own line, of a surface atom that the species has changed, in eV", "methods_and_checks": ["Plane-wave PAW DFT in VASP 6.6.1, as the difference of total energies with and without a core hole, corrected on a surface for the hole's periodic images. Each functional takes the same structure, which r²SCAN+rVV10 in our DFT code relaxed, mostly from a learned potential's proposal. Each element's binding energies are tied to one measured line, so the functionals' agreement on their size shows little, and it's their changes between members that test them. The runs have a frozen core, and on our test molecules r²SCAN's 2p shifts of Al, Si, P and S were on average 6 to 7% larger than all-electron PySCF's, by up to 0.6 eV, and some metals' were off by as large a share or more. A small shift whose initial- and final-state parts nearly cancel can be off by a larger one. A member with unlike atoms of an element gives the sort that its note names. Unless the quantity names an element, that atom can be of another element from one member to the next, as the one that binds comes first. Outside metals each face has its own zero, its vacuum level, so a change of binding energy between faces includes that of their potentials, and spectra wouldn't show it as it stands. Members can differ in their site and coverage, and their own records have the known errors."], "members": [{"member": "Cl", "note": "1s of surface O bonded to Hf, and to Si of the species; its sort is unchecked against measurements", "r²SCAN": -0.02, "HSE06": -0.06, "PBEsol": -0.06}, {"member": "NMe₂", "note": "1s of surface O bonded to 2 Hf, and to Si of the species; its own record has a doubt; its sort is unchecked against measurements", "r²SCAN": 0.88, "HSE06": 0.88, "PBEsol": 0.79}], "agreement": {"margin": 0.1, "all methods": {"on_each_member's_sign": {"agree": 1, "disagree": 0, "too_close_to_tell": 1}, "on_each_pair's_order": {"agree": 1, "disagree": 0}}, "HSE06 against r²SCAN": {"on_each_member's_sign": {"agree": 1, "disagree": 0, "too_close_to_tell": 1}, "on_each_pair's_order": {"agree": 1, "disagree": 0}, "mean_difference": -0.02, "mean_absolute_difference_as_percent_of_the_mean_size": 4.4, "mean_absolute_difference_in_changes_between_members_as_percent_of_their_mean_size": 4.4}, "PBEsol against r²SCAN": {"on_each_member's_sign": {"agree": 1, "disagree": 0, "too_close_to_tell": 1}, "on_each_pair's_order": {"agree": 1, "disagree": 0}, "mean_difference": -0.065, "mean_absolute_difference_as_percent_of_the_mean_size": 14.4, "mean_absolute_difference_in_changes_between_members_as_percent_of_their_mean_size": 5.6}}}]}